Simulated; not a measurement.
{"formula": "C16H14Cu2I2N4S2", "space_group": "P2_1/c", "property": "band gap", "method": {"name": "HSE06, without phonons or spin–orbit coupling, but for the values that name the coupling", "program": "dft", "known_error": "In our tests on 80 compounds of Cu or Ag, HSE06 missed the measured gap by 0.35 eV on average, and was usually too narrow."}, "notes": ["The change that spin–orbit coupling makes to the gap is from HSE06 made self-consistent with it.", "Coordinates of k are in the reciprocal axes of the conventional cell.", "The remaining notes are on the crystal's structure and ground state.", "r²SCAN binds monovalent Cu in halides too weakly against divalent Cu and the metal, by 0.3 to 0.5 eV for each Cu atom in our tests against measurement. So it makes the real CuCl, CuBr and CuI unstable, and halides with less Cu too stable."], "structure": {"cell": {"a": 4.3, "b": 16.997, "c": 12.667, "beta": 93.12}, "sites": [["Cu", "4e", 0.2017, 0.0974, 0.4629], ["C", "4e", 0.089, 0.0221, 0.1027], ["C", "4e", 0.1124, 0.7487, 0.2578], ["C", "4e", 0.1209, 0.6312, 0.8515], ["C", "4e", 0.1231, 0.0387, 0.9157], ["C", "4e", 0.1413, 0.239, 0.5909], ["C", "4e", 0.2189, 0.6744, 0.7672], ["C", "4e", 0.2146, 0.0617, 0.0184], ["C", "4e", 0.4553, 0.1243, 0.0389], ["N", "4e", 0.0665, 0.1621, 0.578], ["N", "4e", 0.0639, 0.2159, 0.1706], ["H", "4e", 0.1717, 0.7115, 0.1922], ["H", "4e", 0.1549, 0.0402, 0.1829], ["H", "4e", 0.1889, 0.5704, 0.8641], ["H", "4e", 0.2213, 0.0677, 0.8489], ["H", "4e", 0.3681, 0.6486, 0.7105], ["H", "4e", 0.3359, 0.6108, 0.5029], ["H", "4e", 0.5222, 0.1293, 0.1228], ["S", "4e", 0.3595, 0.223, 0.9903], ["I", "4e", 0.335, 0.5538, 0.1326]], "relaxed_in": "r²SCAN+rVV10", "starting_structure": "a measured one from the Crystallography Open Database"}, "values": {"band_gap_eV": 2.52, "gap_type": "direct", "valence_top_at": "Γ", "conduction_bottom_at": "Γ", "least_direct_gap_eV": 2.52, "band_gap_with_spin_orbit_eV": 2.46, "least_direct_gap_with_spin_orbit_eV": 2.46}, "ground_state": {"method": "r²SCAN+rVV10", "program": "dft", "energy_above_hull_meV_per_atom": 251, "band_gap_eV": 1.5, "band_gap_with_spin_orbit_eV": 1.47, "magnetic_order": "none"}, "notes_on_the_results": {"notes": ["The valence bands are as high at the zone-boundary point k = (0, 0.5, 0.5), to within 0.01 eV."]}, "run_times": {"this_property": ["HSE06 single point with band energies, 2 runs (80 atoms, 6 k-points): 36 s (bands at 1 k-point) and 45 s (bands at 5 k-points) on 32 vCPUs (AMD EPYC).", "HSE06+SOC single point with band energies (80 atoms, 6 k-points, bands at 1 k-point): 2.9 min on 32 vCPUs (AMD EPYC).", "Together these used 2.3 vCPU-hours."]}}